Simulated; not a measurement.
{"material": "amorphous SiO₂/largely crystalline HfO₂ with an oxide layer of 75% Mo and 25% Ba", "family": "dipole layers between amorphous silica and largely crystalline hafnia", "design": {"dopant": "Mo", "codopant": "Ba", "share": 25}, "added_cations_1e14_per_cm2": {"Ba": 1.81, "Mo": 5.44}, "method": "Learned potentials made this structure. NEP89 quenched the two films, and PET-MAD relaxed them, and then, with every mass set to 25 u, melted the middle of the stack at 5000 K, held it at 3200 K for 4.5 ps, cooled it to 1400 K in 9 ps and then to 100 K, and relaxed it. r²SCAN at 500 eV (PAW, Γ point, dipole correction) then relaxed it for up to 12 steps, towards 0.12 eV/Å. Atoms tagged 0 stayed where the potentials put them, and those tagged 2 moved as one body. The undoped stacks' and crystalline oxides' values were calculated beforehand in the DFT code, with the same PAW files. A threshold shift is the vacuum step of a blank, which is the same stack with a layer of HfO₂, less this stack's.", "check_against_measurements": "This method missed its check: for six elements, differences between mean shifts were 0.32 V off, where 0.25 was allowed and predicting no change gives 0.44. That supports a large change's direction, and not its size. The other quantities are unchecked. No measured shift was compared for Ba. No measured shift was compared for Mo.", "limits": "There is no silicon channel, gate metal or fixed charge, and the layer was put at the interface by hand. The potentials have no explicit long-range electrostatics. PET-MAD's energies favour large dipoles more than r²SCAN's do, so it probably exaggerates differences between layers. The slab's free faces can set its gap. The melt's height is fixed by an assumed volume for each oxide, which the added thickness mostly repeats.", "note": "This is one small glass. Its step scatters from glass to glass by 0.6 to 1.2 V, depending on the layer, so only the mean of many is a prediction. A state's shares are as the DFT code divides it among the atoms, and another division would give other shares.", "zero_of_the_shifts": "The blank only adds HfO₂ to HfO₂, which should shift nothing, yet its vacuum step lies 0.26 ± 0.05 V from that of the stack with no layer, for an unknown cause. So the zero of these shifts is unsure by about that much, and those from the blank were mostly more negative than the measured ones.", "threshold_shift_of_all_cells_V": {"mean": -0.727, "standard_error": 0.089, "cells": 125, "mean_from_the_stack_with_no_layer": -0.458}, "r2SCAN": {"vacuum_step_hafnia_less_silica_eV": -0.54, "slab_gap_eV": 2.126, "highest_filled_state_shares": {"Si": 0.0, "O": 0.95, "Hf": 0.05, "Ba": 0.0, "Mo": 0.01}, "lowest_empty_state_shares": {"Si": 0.01, "O": 0.38, "Hf": 0.0, "Ba": 0.01, "Mo": 0.6}, "threshold_shift_V": -1.313, "largest_force_left_eV_per_angstrom": 0.462, "dopants": {"Ba": {"effective_coordination_number": 5.22, "oxygen_bond_angstrom": 2.67, "share_of_its_oxygens_on_Si": 0.55, "share_of_its_oxygens_on_Hf": 0.18}, "Mo": {"effective_coordination_number": 4.16, "oxygen_bond_angstrom": 1.798, "share_of_its_oxygens_on_Si": 0.19, "share_of_its_oxygens_on_Hf": 0.54}}, "Si_O_Si_bridges": 45, "oxygens_on_one_Si": 7, "O_O_bonds": 0}, "structure_from_the_learned_potentials": {"cell_angstrom": [10.5, 10.5, 30.0], "elements": "Si Si Si O O O O O Si O O O O O O O O O Si O Si O O O Si O O O O O Si O Si O O Si Si O Si Si Si O O O Si O O O Si O O Si O Si Si O O O O O O O O Si O O O Si Si O Si Si Hf O O Hf Hf O Hf O O O O O O Hf O Hf O Hf Hf O O Hf Hf O O O O Hf O O Hf O O O O Hf Hf Hf O Hf O O O O O Hf O O O O O Hf O Hf Hf O Hf O O O Hf O Hf O O O O O Hf O O O O O O O O Ba O O Mo O Mo Mo Ba O O O O Mo O O O Mo Mo O O O O O", "tags": "1010001100100101101101001010101101011000111101100110110100011001010110001221222122211212222212121222111211211122111121211121212211112222212111211111111111111111111111111111", "positions_angstrom": [[4.875, 8.092, 13.221], [5.356, 6.507, 5.69], [5.504, 1.618, 9.044], [4.18, 5.397, 5.529], [1.628, 4.806, 5.457], [1.114, 8.47, 7.624], [4.596, 2.087, 15.195], [6.518, 6.051, 11.159], [8.049, 5.33, 5.901], [6.78, 2.412, 8.354], [0.593, 1.984, 12.978], [6.089, 2.103, 5.838], [2.906, 4.525, 7.753], [4.964, 4.236, 12.291], [0.042, 10.028, 5.825], [8.578, 3.374, 12.647], [0.39, 4.157, 18.813], [6.75, 5.894, 5.096], [2.956, 5.592, 9.002], [5.391, 8.156, 9.627], [1.043, 8.726, 6.031], [3.38, 9.522, 10.659], [2.514, 9.02, 5.472], [9.442, 9.755, 8.158], [0.652, 1.825, 9.284], [4.476, 9.098, 7.376], [3.714, 1.977, 12.492], [7.927, 3.803, 6.41], [1.426, 10.084, 12.387], [8.487, 1.21, 6.607], [9.87, 2.462, 11.931], [1.164, 3.338, 9.181], [0.017, 8.71, 8.781], [0.184, 4.035, 11.573], [3.513, 2.834, 5.816], [0.816, 0.499, 13.596], [7.771, 1.989, 13.122], [0.571, 7.324, 5.371], [4.574, 1.642, 6.189], [4.758, 7.742, 8.21], [5.038, 2.7, 11.818], [1.803, 0.918, 9.976], [5.708, 0.217, 9.874], [4.96, 2.604, 10.212], [0.358, 5.767, 5.81], [9.925, 1.911, 10.344], [0.764, 9.052, 10.159], [5.62, 6.753, 7.272], [9.351, 6.058, 8.336], [1.549, 5.697, 9.867], [9.439, 4.955, 9.54], [4.083, 9.208, 5.795], [4.098, 5.336, 10.12], [0.464, 4.492, 10.048], [9.804, 0.37, 7.029], [9.59, 7.43, 9.148], [4.896, 7.964, 5.07], [0.142, 5.61, 7.431], [4.504, 1.344, 7.794], [5.319, 9.689, 16.162], [2.429, 2.948, 17.244], [0.369, 1.413, 7.734], [4.37, 0.25, 5.371], [5.034, 5.634, 11.422], [9.456, 5.36, 5.075], [2.963, 0.431, 17.565], [3.315, 7.041, 8.376], [1.863, 10.042, 10.82], [5.002, 9.426, 10.563], [8.207, 6.273, 7.222], [3.06, 4.377, 6.13], [7.349, 2.369, 6.818], [3.152, 9.57, 16.252], [9.927, 5.134, 24.873], [6.431, 7.941, 24.929], [6.546, 7.514, 19.646], [1.181, 9.092, 24.498], [9.929, 10.384, 24.874], [8.178, 3.842, 24.502], [6.653, 7.48, 17.258], [1.179, 7.622, 23.107], [1.178, 5.098, 22.915], [2.928, 5.134, 24.869], [0.4, 9.109, 19.14], [6.472, 1.034, 21.29], [2.929, 1.259, 23.399], [2.764, 8.947, 20.573], [8.181, 9.091, 24.502], [6.426, 2.692, 24.93], [6.428, 1.255, 23.404], [1.179, 3.842, 24.497], [8.177, 2.371, 23.116], [6.618, 2.313, 17.391], [2.93, 6.508, 23.399], [8.172, 4.904, 20.799], [4.688, 10.348, 22.916], [2.911, 6.15, 21.187], [2.93, 7.944, 24.924], [4.684, 5.099, 22.917], [4.68, 3.842, 24.5], [2.967, 0.922, 21.132], [3.081, 8.019, 17.349], [1.182, 10.306, 20.733], [8.18, 7.621, 23.113], [9.888, 8.816, 21.327], [9.759, 7.951, 16.949], [8.178, 5.095, 22.919], [3.214, 7.39, 19.24], [8.103, 10.223, 20.843], [3.135, 1.878, 19.043], [4.682, 7.623, 23.111], [9.927, 1.256, 23.402], [1.368, 8.728, 15.476], [8.152, 1.053, 19.345], [9.896, 6.283, 21.308], [6.664, 6.342, 21.278], [8.178, 10.346, 22.92], [6.424, 2.319, 19.583], [6.428, 5.132, 24.876], [4.867, 8.62, 19.249], [8.005, 4.362, 16.009], [8.093, 3.585, 19.256], [1.178, 10.348, 22.915], [9.767, 2.331, 19.51], [9.932, 7.944, 24.925], [4.643, 10.007, 20.765], [4.683, 9.092, 24.5], [1.177, 2.371, 23.108], [1.112, 4.992, 20.776], [1.107, 1.364, 19.381], [4.658, 3.305, 19.155], [8.467, 6.416, 19.354], [6.43, 6.506, 23.403], [4.68, 2.373, 23.11], [9.928, 6.507, 23.401], [6.43, 10.382, 24.878], [2.93, 10.385, 24.868], [2.608, 3.663, 20.475], [2.927, 2.694, 24.923], [2.118, 0.764, 14.654], [4.468, 4.669, 20.7], [4.893, 6.153, 19.42], [9.93, 2.694, 24.927], [9.947, 3.706, 21.052], [6.155, 7.641, 14.222], [6.287, 1.941, 12.489], [0.872, 5.134, 16.009], [9.894, 7.344, 14.201], [3.733, 8.596, 14.214], [8.607, 5.979, 12.212], [9.888, 0.938, 21.228], [2.682, 3.888, 14.397], [1.563, 4.472, 17.464], [6.454, 8.986, 21.086], [10.078, 8.614, 15.414], [9.885, 7.76, 19.844], [2.053, 6.452, 14.123], [10.153, 10.357, 14.488], [9.504, 2.286, 17.248], [2.768, 5.553, 18.094], [6.332, 3.794, 21.027], [6.546, 8.489, 15.862], [8.849, 1.066, 12.373], [4.889, 0.834, 19.317], [7.719, 1.838, 14.734], [8.001, 2.707, 16.39], [3.219, 2.265, 14.258], [8.275, 8.789, 19.343], [8.063, 9.305, 15.544], [4.294, 6.745, 12.447], [5.482, 9.112, 12.092], [0.965, 6.731, 19.489]]}, "structure_after_r2SCAN": {"cell_angstrom": [10.5, 10.5, 30.0], "elements": "Si Si Si O O O O O Si O O O O O O O O O Si O Si O O O Si O O O O O Si O Si O O Si Si O Si Si Si O O O Si O O O Si O O Si O Si Si O O O O O O O O Si O O O Si Si O Si Si Hf O O Hf Hf O Hf O O O O O O Hf O Hf O Hf Hf O O Hf Hf O O O O Hf O O Hf O O O O Hf Hf Hf O Hf O O O O O Hf O O O O O Hf O Hf Hf O Hf O O O Hf O Hf O O O O O Hf O O O O O O O O Ba O O Mo O Mo Mo Ba O O O O Mo O O O Mo Mo O O O O O", "tags": "1010001100100101101101001010101101011000111101100110110100011001010110001221222122211212222212121222111211211122111121211121212211112222212111211111111111111111111111111111", "positions_angstrom": [[5.043, 8.015, 12.971], [5.356, 6.507, 5.69], [5.515, 1.607, 9.026], [4.18, 5.397, 5.529], [1.628, 4.806, 5.457], [1.114, 8.47, 7.624], [4.889, 2.214, 15.062], [6.726, 5.976, 10.927], [8.049, 5.33, 5.901], [6.78, 2.412, 8.354], [0.579, 1.988, 12.932], [6.089, 2.103, 5.838], [2.906, 4.525, 7.753], [5.265, 4.186, 12.146], [0.042, 10.028, 5.825], [8.504, 3.135, 12.45], [0.632, 4.036, 18.206], [6.75, 5.894, 5.096], [2.978, 5.578, 9.0], [5.445, 8.126, 9.592], [1.043, 8.726, 6.031], [3.487, 9.565, 10.577], [2.514, 9.02, 5.472], [9.442, 9.755, 8.158], [0.727, 1.851, 9.242], [4.476, 9.098, 7.376], [3.696, 2.131, 12.613], [7.927, 3.803, 6.41], [1.546, 10.127, 12.291], [8.487, 1.21, 6.607], [9.888, 2.363, 11.836], [1.179, 3.377, 9.17], [0.017, 8.71, 8.781], [0.147, 4.005, 11.563], [3.513, 2.834, 5.816], [0.998, 0.541, 13.524], [7.763, 1.702, 12.86], [0.571, 7.324, 5.371], [4.574, 1.642, 6.189], [4.758, 7.742, 8.21], [5.017, 2.629, 11.805], [1.905, 0.963, 9.902], [5.847, 0.188, 9.752], [4.846, 2.484, 10.203], [0.358, 5.767, 5.81], [9.98, 1.871, 10.259], [0.849, 9.088, 10.102], [5.62, 6.753, 7.272], [9.351, 6.058, 8.336], [1.608, 5.679, 9.936], [9.453, 4.938, 9.508], [4.083, 9.208, 5.795], [4.2, 5.245, 10.007], [0.45, 4.506, 10.059], [9.804, 0.37, 7.029], [9.619, 7.427, 9.135], [4.896, 7.964, 5.07], [0.142, 5.61, 7.431], [4.504, 1.344, 7.794], [5.457, 9.662, 15.817], [2.503, 2.793, 16.386], [0.369, 1.413, 7.734], [4.37, 0.25, 5.371], [5.254, 5.549, 11.211], [9.456, 5.36, 5.075], [3.134, 0.371, 17.126], [3.315, 7.041, 8.376], [1.964, 10.08, 10.731], [5.107, 9.445, 10.466], [8.207, 6.273, 7.222], [3.06, 4.377, 6.13], [7.349, 2.369, 6.818], [3.289, 9.51, 15.796], [10.103, 4.989, 24.292], [6.606, 7.796, 24.348], [6.714, 7.385, 19.112], [1.356, 8.947, 23.916], [10.105, 10.239, 24.293], [8.354, 3.696, 23.921], [6.781, 7.342, 16.832], [1.355, 7.477, 22.526], [1.353, 4.952, 22.334], [3.103, 4.989, 24.288], [0.584, 9.035, 18.566], [6.66, 0.884, 20.722], [3.105, 1.113, 22.818], [2.934, 8.829, 20.029], [8.357, 8.946, 23.921], [6.602, 2.546, 24.348], [6.604, 1.11, 22.823], [1.354, 3.697, 23.916], [8.352, 2.225, 22.534], [6.754, 2.29, 16.918], [3.105, 6.363, 22.818], [8.363, 4.781, 20.22], [4.863, 10.202, 22.335], [3.092, 6.027, 20.613], [3.106, 7.799, 24.343], [4.86, 4.953, 22.336], [4.855, 3.696, 23.918], [3.144, 0.804, 20.547], [3.22, 7.952, 16.871], [1.34, 10.17, 20.151], [8.355, 7.476, 22.532], [10.066, 8.678, 20.728], [9.948, 7.757, 16.6], [8.354, 4.95, 22.338], [3.367, 7.264, 18.71], [8.287, 10.083, 20.263], [3.324, 1.775, 18.584], [4.857, 7.477, 22.53], [10.102, 1.11, 22.821], [1.513, 8.601, 15.067], [8.332, 0.937, 18.767], [10.08, 6.166, 20.712], [6.776, 6.163, 20.693], [8.354, 10.2, 22.338], [6.599, 2.193, 19.054], [6.604, 4.987, 24.295], [5.031, 8.485, 18.724], [8.083, 4.233, 15.262], [8.284, 3.481, 18.679], [1.353, 10.202, 22.334], [9.951, 2.205, 18.944], [10.108, 7.798, 24.344], [4.83, 9.87, 20.213], [4.858, 8.947, 23.919], [1.352, 2.226, 22.527], [1.298, 4.877, 20.201], [1.279, 1.28, 18.831], [4.833, 3.198, 18.6], [8.63, 6.285, 18.791], [6.606, 6.36, 22.822], [4.855, 2.227, 22.529], [10.104, 6.362, 22.82], [6.605, 10.237, 24.297], [3.106, 10.239, 24.287], [2.801, 3.562, 19.917], [3.103, 2.549, 24.342], [2.333, 0.79, 14.48], [4.683, 4.573, 20.141], [5.032, 6.014, 18.81], [10.105, 2.548, 24.345], [10.145, 3.589, 20.459], [6.339, 7.561, 13.937], [6.248, 1.706, 12.321], [0.794, 5.094, 15.434], [9.961, 7.422, 13.799], [3.865, 8.501, 13.914], [8.326, 5.642, 12.73], [10.056, 0.806, 20.644], [3.129, 4.195, 14.261], [1.652, 4.368, 16.76], [6.638, 8.846, 20.539], [10.227, 8.565, 15.11], [10.066, 7.636, 19.229], [2.047, 6.466, 13.476], [10.341, 10.395, 14.44], [9.698, 2.272, 16.694], [2.879, 5.425, 17.345], [6.527, 3.653, 20.471], [6.698, 8.473, 15.537], [8.915, 0.854, 12.164], [5.082, 0.722, 18.79], [7.776, 1.536, 14.475], [8.138, 2.639, 15.925], [3.362, 2.484, 14.466], [8.429, 8.67, 18.767], [8.236, 9.259, 15.31], [4.491, 6.687, 12.189], [5.646, 9.135, 11.963], [1.158, 6.606, 18.907]]}, "run_times": ["melt and quench of 2 cells with the learned potential PET-MAD, 64 runs (172 atoms): 2,215 to 5,011 s each on 4 vCPUs (AMD EPYC, Intel Xeon).", "r²SCAN relaxation, 128 runs (172 atoms): 112 to 2,247 s each on 16 vCPUs (AMD EPYC, Intel Xeon).", "HSE06 single point, 4 runs (172 atoms): 556 to 752 s each on 16 vCPUs (AMD EPYC, Intel Xeon)."]}